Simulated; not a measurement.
{"formula": "Pt2GaSb", "space_group": "P-6m2", "property": "electric field gradients and quadrupole couplings", "method": {"name": "r²SCAN", "program": "dft", "known_error": "These runs use's own PAW data, which differ from the ground state's."}, "notes": ["The gradients are for atoms at rest. Vzz is the tensor's principal value of largest size. A coupling is the size of eQVzz/h, for the isotope's tabulated quadrupole moment Q (Stone, IAEA, INDC(NDS)-0833, 2021).", "Spin–orbit coupling is left out, which can move the gradients at and beside Pt and Sb. In our tests it moved some heavy elements' by next to nothing, and Bi's in Bi₂Se₃ by over half.", "We haven't compared a gradient at Pt with measurement, so the known error doesn't cover it."], "caution": "Some of these results are doubtful; see the notes after them.", "values": {"sites": {"Pt": {"Vzz_1e21_V_per_m2": -18.0, "asymmetry": 0.0, "Vzz_axis": "along c (towards a neighbouring Pt)"}, "Ga": {"Vzz_1e21_V_per_m2": 4.44, "asymmetry": 0.0, "isotope": "69Ga", "quadrupole_coupling_size_MHz": 18.4, "highest_NQR_line_MHz": 9.19}, "Sb": {"Vzz_1e21_V_per_m2": 3.04, "asymmetry": 0.0, "isotope": "121Sb", "quadrupole_coupling_size_MHz": 40.0, "highest_NQR_line_MHz": 12.0}}}, "structure": {"cell": {"a": 4.009, "c": 5.421}, "sites": [["Pt", "2g", 0, 0, 0.2436], ["Ga", "1c", "1/3", "2/3", 0], ["Sb", "1f", "2/3", "1/3", 0.5]], "relaxed_in": "r²SCAN", "starting_structure": "a calculated one, made by putting other elements into a structure from the Materials Project or the Crystallography Open Database and relaxing it with the learned potential PET-OMat"}, "ground_state": {"method": "r²SCAN", "program": "dft", "energy_above_hull_meV_per_atom": 42, "magnetic_order": "none"}, "notes_on_the_results": {"notes": ["By Löwdin's projections in the DFT code, Pt's d orbitals hold 9.01 electrons, and dxy + dx²−y² − (dxz + dyz)/2 − dz² is +0.11, with z along the axis of Vzz. These counts move charge from anions to cations, so they compare only between sites with like neighbours, and to about 0.03 electron. A positive imbalance makes Vzz more positive, but uneven p orbitals, which aren't counted, often outweigh it.", "The gradient at Pt is what is left of large parts that cancel.", "At Ga and Sb, a coarser mesh of k-points may change the gradient by up to a quarter, or by 0.04 × 10²¹ V/m² where it is small."]}, "run_times": {"this_property": ["r²SCAN single point with electric field gradients (4 atoms, 16,464 k-points): 90 s on 4 vCPUs (Intel Xeon).", "r²SCAN single point with electric field gradients on a coarser k-mesh as a check (4 atoms, 6,000 k-points): 33 s on 4 vCPUs (Intel Xeon).", "r²SCAN single point (4 atoms, 3,468 k-points): 22 s on 4 vCPUs (AMD EPYC).", "Together these used 9.7 vCPU-minutes."]}}